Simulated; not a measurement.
{"formula": "YHf2Fe9", "space_group": "R-3m", "property": "plasma frequency and Fermi velocity", "method": {"name": "r²SCAN", "program": "The DFT code and BoltzTraP2 26.3.1", "known_error": "In our tests on 28 metals, its plasma frequencies missed the measured ones by 13% in the median and were mostly too high, most of all in the magnets Fe and FeSn, at 1.7 and 2.6 times the measured."}, "notes": ["BoltzTraP2 interpolated the bands from 396 irreducible k-points. The sums over the Fermi surface are at 300 K, without spin–orbit coupling. The plasma frequency is Drude's, unscreened. All electrons are taken to have one mean free path λ, which isn't calculated. Correlations that make electrons heavier are left out.", "These are the figures of the magnetic order that is given, and can change much with that order.", "The remaining notes are on the crystal's structure and ground state.", "r²SCAN puts the magnetic metals Cr, Fe and Co too low in energy beside many of their compounds, so one that has been made can seem unstable, most of all where that element is among its competing phases.", "r²SCAN can give a metal moments that are too large, or that the real one lacks, and can choose the wrong order."], "structure": {"cell": {"a": 5.011, "c": 23.943}, "sites": [["Y", "3a", 0, 0, 0], ["Hf", "6c", 0, 0, 0.1432], ["Fe", "3b", 0, 0, 0.5], ["Fe", "6c", 0, 0, 0.333], ["Fe", "18h", 0.1656, 0.8344, 0.2487]], "relaxed_in": "r²SCAN", "starting_structure": "a calculated one from the Alexandria database"}, "values": {"plasma_frequency_eV": 3.11, "rms_fermi_velocity_1e5_m_per_s": 3.45, "resistivity_times_mean_free_path_1e-16_ohm_m2": 19.2, "lowest_plasma_frequency_eV": 2.76, "highest_plasma_frequency_eV": 3.28, "resistivity_times_mean_free_path_along_best_axis_1e-16_ohm_m2": 17.1, "resistivity_times_mean_free_path_along_worst_axis_1e-16_ohm_m2": 25.4, "spin_polarisation_of_current_percent": 19}, "ground_state": {"method": "r²SCAN", "program": "dft", "energy_above_hull_meV_per_atom": 1, "magnetic_order": "ferrimagnetic"}, "notes_on_the_results": {"notes": ["The plasma frequency is 3.28 eV in the ab plane and 2.76 along c, with a root mean square of 3.11.", "The resistivity times λ is 17.1 × 10⁻¹⁶ Ω m² in the ab plane and 25.4 along c, with a harmonic mean of 19.2.", "The mean plasma frequency is 2.40 eV for the majority spin and 1.98 eV for the minority spin, which add in squares. In these sums the two spins have 0.15 and 0.30 states per eV and atom, with root-mean-square velocities of 4.56 and 2.70 × 10⁵ m/s. With one relaxation time, the current's spin polarisation is 19%, in favour of the majority spin."]}, "run_times": {"this_property": ["r²SCAN single point with band energies, 5 runs (12 atoms, 500 k-points, spin-polarised): from 17 s (bands at 58 k-points) to 52 s (bands at 320 k-points) on 16 vCPUs (AMD EPYC), summing to 3.1 min.", "BoltzTraP2, band interpolation and Boltzmann transport, 3 runs (12 atoms, 12 bands): from 8 s (58 irreducible k-points) to 9 s (132 irreducible k-points) on 4 vCPUs (AMD EPYC), summing to 25 s.", "Together these used 51 vCPU-minutes."]}}